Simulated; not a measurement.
{"formula": "C14H30N8O4Pt", "space_group": "P-1", "property": "refractive index and optical absorption", "method": {"name": "r²SCAN+rVV10 by independent particles, moved to HSE06's gap, without excitons, local fields, phonons or spin–orbit coupling", "program": "dft", "known_error": "In our tests on three crystals of molecules or rare-gas atoms the refractive index was 6 to 9% too high, partly because their relaxed cells are denser than the measured ones."}, "notes": ["If p, d or f levels of Pt form a band edge, spin–orbit coupling mixes them, which can shrink the spread between polarisations.", "If this gap lies between the filled and the empty d levels of Pt, excitations within that shell can absorb light far below it.", "The onsets rest on HSE06's gap, which is too narrow in such crystals, and leave out excitons, which lower a real edge and so take back much of that error, or reverse it. In our two tests, that gap lay 0.3 and 0.4 eV above the measured edge of absorption.", "Coordinates of k are in the reciprocal axes of the conventional cell.", "The remaining notes are on the crystal's structure and ground state.", "In a crystal of molecules, the gap in r²SCAN+rVV10 was typically 35 to 45% narrower than by G₀W₀ in our tests."], "caution": "Some of these results are doubtful; see the notes after them.", "values": {"refractive_index_at_long_wavelengths": 1.79, "electronic_permittivity": 3.21, "refractive_index_at_589_nm": 1.85, "refractive_index_at_589_nm_by_polarisation": {"at 37° from a": 1.6, "at 36° from c": 1.81, "at 45° from b": 2.11}, "birefringence_at_long_wavelengths": 0.407, "birefringence_at_589_nm": 0.51, "abbe_number": 15, "onset_of_direct_absorption_at_1_per_μm_eV": 3.62, "onset_above_band_gap_eV": 0.07, "onset_of_direct_absorption_at_10_per_μm_eV": 3.63, "direct_absorption_at_589_nm_per_μm": 0, "efficiency_of_an_ideal_solar_cell_0.5_μm_thick_by_direct_absorption_percent": 0.8}, "structure": {"cell": {"a": 6.872, "b": 7.337, "c": 9.814, "alpha": 109.59, "beta": 99.74, "gamma": 97.18}, "sites": [["Pt", "1a", 0, 0, 0], ["C", "2i", 0.1528, 0.4079, 0.6973], ["C", "2i", 0.157, 0.742, 0.74], ["C", "2i", 0.2356, 0.7232, 0.6103], ["C", "2i", 0.2609, 0.1925, 0.4836], ["C", "2i", 0.2679, 0.5447, 0.5304], ["C", "2i", 0.3707, 0.3094, 0.1022], ["C", "2i", 0.3765, 0.8044, 0.1827], ["O", "2i", 0.1117, 0.2559, 0.7284], ["O", "2i", 0.2965, 0.7525, 0.2917], ["N", "2i", 0.1188, 0.9124, 0.8204], ["N", "2i", 0.1184, 0.582, 0.7784], ["N", "2i", 0.1539, 0.2777, 0.0371], ["N", "2i", 0.2325, 0.3868, 0.5728], ["H", "2i", 0.0851, 0.3756, 0.1058], ["H", "2i", 0.147, 1.0172, 0.7762], ["H", "2i", 0.1353, 0.2987, 0.9377], ["H", "2i", 0.1272, 0.0822, 0.4639], ["H", "2i", 0.1536, 0.7587, 0.2762], ["H", "2i", 0.2641, 0.8462, 0.5743], ["H", "2i", 0.2831, 0.1958, 0.3773], ["H", "2i", 0.2971, 0.7083, 0.0694], ["H", "2i", 0.3206, 0.5193, 0.4289], ["H", "2i", 0.3698, 0.9569, 0.193], ["H", "2i", 0.3921, 0.1538, 0.539], ["H", "2i", 0.3919, 0.3137, 0.2158], ["H", "2i", 0.4333, 0.1876, 0.0388], ["H", "2i", 0.4512, 0.4478, 0.1031], ["H", "2i", 0.4658, 0.2101, 0.8009]], "relaxed_in": "r²SCAN+rVV10", "starting_structure": "a measured one from the Crystallography Open Database"}, "ground_state": {"method": "r²SCAN+rVV10", "program": "dft", "energy_above_hull_meV_per_atom": 138, "magnetic_order": "none"}, "notes_on_the_results": {"notes": ["Every transition is moved up by 0.93 eV, which makes the least direct gap 3.62 eV, as in HSE06. The band gap in HSE06 is 3.55 eV, and without phonons nothing is absorbed between the two.", "The transition across r²SCAN+rVV10's least direct gap, at the zone-boundary point k = (0, 0, 0.5), is allowed: its Kane energy 2|p|²/m is 1.29 eV, as a mean over polarisations.", "Some polarisation reaches 1 per μm at 3.62 eV, but from 4.37 to 4.52 eV none does, and only at 4.73 eV do they all. The first polarisation lies at 53° from b and the last at 43° from b, 84° apart. In between, the strongest absorption falls back to 0.00 per μm, at 4.44 eV.", "Up to 11 eV, the mean ε₂, smoothed by 0.1 eV, has 5 peaks, of which the lowest in energy and the most prominent are 3.9 at 3.8 eV, 1.3 at 5.1 eV, 2.3 at 6.5 eV and 2.6 at 8.1 eV.", "Spin–orbit coupling, which is left out, narrows the least direct gap by 0.09 eV, and may move the onsets by as much.", "A weaker band lies below the main absorption, and the onset at 1 per μm may be either's.", "The remaining notes are on the crystal's structure and ground state.", "Its volume ends 6% smaller than in the measured structure from which it began. The calculation leaves out thermal and zero-point expansion."]}, "run_times": {"this_property": ["HSE06 single point with band energies (57 atoms, 30 k-points, bands at 7 k-points): 48 s on 32 vCPUs (Intel Xeon).", "r²SCAN+rVV10 single point with independent-particle optics (57 atoms, 45 k-points, 210 bands, k·p interpolation between the k-points): 36 s on 16 vCPUs (Intel Xeon).", "r²SCAN+rVV10 single point with independent-particle optics (57 atoms, 45 k-points, 1 k-point for the optics, 81 empty bands): 51 s on 16 vCPUs (Intel Xeon).", "Together these used 49 vCPU-minutes."]}}